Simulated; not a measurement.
{"formula": "LaNpO2Te", "space_group": "Cmcm", "property": "magnetic ordering temperature, exchange couplings and magnons", "method": {"name": "r²SCAN fit to collinear orders' energies, with a classical Monte Carlo", "program": "The DFT code and UppASD 6.0.2", "known_error": "Our tests had too few crystals with such spins to give its error."}, "notes": ["The couplings are from the energies of collinear orders, with the relaxed crystal held. 15 runs were made, in cells of up to 20 atoms. The k-meshes have 24 to 48 points.", "The Curie–Weiss temperature is much rougher than an ordering temperature, and can have the wrong sign where couplings compete.", "With the same couplings, quantum spins S would have mean-field and Curie–Weiss temperatures (S + 1)/S times as large as these classical ones.", "The remaining notes are on the crystal's structure and ground state.", "A partly filled 5f shell has several states in r²SCAN, and a calculation can end in one that is up to 0.1 eV per atom above the lowest, with another gap and another ranking of the magnetic orders.", "The ground state's moments on neptunium are the spins alone, without the orbital moments that spin–orbit coupling brings. The real moments on neptunium, and their order, may be quite different, or they may vanish.", "r²SCAN puts the filled 5f levels of neptunium too high and the empty ones too low, so the real gap may be much wider than r²SCAN's, as it was by 1.5 to 2 eV in our tests of three dioxides.", "With spin–orbit coupling a gap in r²SCAN is usually too narrow, so it needn't be nearer the real one than the gap without.", "r²SCAN can choose the wrong magnetic order, or give one to a crystal that really has none."], "caution": "Some of these results are doubtful; see the notes after them.", "values": {"curie_temperature_K": null}, "structure": {"cell": {"a": 5.755, "b": 13.033, "c": 5.755}, "sites": [["La", "4c", 0, 0.0957, 0.25], ["Np", "4c", 0, 0.41, 0.25], ["O", "8e", 0.2556, 0, 0], ["Te", "4c", 0, 0.753, 0.25]], "relaxed_in": "r²SCAN", "starting_structure": "a calculated one from the Alexandria database"}, "ground_state": {"method": "r²SCAN", "program": "dft", "energy_above_hull_meV_per_atom": 0, "magnetic_order": "ferromagnetic"}, "notes_on_the_results": {"notes": ["The fit is too poor for any of the figures below to be given as a value. Such a misfit comes from couplings of more than two spins, from orbitals that are filled differently in different orders, or from longer couplings than could be fitted.", "They are fitted to E = −Σ J e·e over pairs of unit vectors, so a positive J favours parallel spins. There are 6 couplings, out to 7.1 Å, which take in those of longer bonds. Of the couplings, 5 are too small to tell from none, and taken as none. The fit misses the energies by 22 meV per spin, where those energies span 81 meV per spin. The spins are Np 4.0 μB, by the orders' net moments. Spin–orbit coupling is left out, and the functional describes the f moments of Np badly, so what follows may be far from the truth.", "The chief couplings in meV, each with the first atom's number of such neighbours: Np–Np +3.73 (4 at 5.83 Å).", "All of one atom's couplings add up to: Np +14.9 meV.", "In the model this order is stable against every small turn, so no spiral, canting or other order lies lower.", "In a classical Monte Carlo (UppASD) it orders at 25 K, against 58 K in mean field. In one direction its order has next to no stiffness, since its layers or chains are hardly coupled or since couplings cancel, and a lone layer or chain of such spins never quite orders. So the Monte Carlo's figure is only an estimate: the temperature at which the order spreads across the finite sample that was simulated, or across one of its layers. Whether and where the real crystal orders would depend on its anisotropy and on quantum fluctuations, which are left out. The Curie–Weiss temperature is +58 K for these classical spins.", "Magnons, by UppASD's linear spin-wave theory without anisotropy: their band is 15 meV wide, and some spins twist almost freely, at least in one direction, so no stiffness is given for the long waves."]}, "run_times": {"this_property": ["r²SCAN single point, 14 runs (spin-polarised): from 25 s (10 atoms, 48 k-points) to 3.0 min (20 atoms, 24 k-points) on 4 vCPUs (AMD EPYC), summing to 14 min.", "r²SCAN single point (20 atoms, 24 k-points, spin-polarised): 32 s on 16 vCPUs (Intel Xeon).", "UppASD, classical Heisenberg Monte Carlo temperature scan with the model's ground state and spin waves (2 spins and 4 couplings per cell, supercells of some thousands of spins): 27 s on 16 vCPUs (AMD EPYC).", "Together these used 71 vCPU-minutes."]}}